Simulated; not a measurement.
{"formula": "Ag3TeI", "space_group": "R3", "property": "Bader charges", "method": {"name": "r²SCAN+rVV10, with Bader's analysis of the density", "program": "our DFT code", "known_error": "In our tests on over 100 crystals, our DFT code's and VASP's mean charges of an element differed by 0.01 e in the median, and by about 0.3 e at most, in perchlorates, where our DFT code's match a calculation with all the electrons."}, "notes": ["A Bader charge is not an oxidation state: in a salt it's usually smaller, and in an alloy it also counts how the atoms share the space.", "Our own script averages the atoms' charges, and gives any maximum of the density on a bond between two like atoms of a non-metal or metalloid to those atoms.", "The values leave out spin–orbit coupling.", "The remaining notes are on the crystal's structure and ground state.", "r²SCAN+rVV10 puts Cu's and Ag's filled d levels too high, so such a compound's gap is typically 0.6 to 1.1 eV too narrow, and can close.", "With spin–orbit coupling a gap in r²SCAN+rVV10 is usually too narrow, so it needn't be nearer the real one than the gap without."], "values": {"mean_charges_e": {"Ag": 0.22, "Te": -0.29, "I": -0.36}, "mean_basin_volumes_Å3": {"Ag": 21.1, "Te": 31.5, "I": 36.4}}, "structure": {"cell": {"a": 7.179, "c": 8.813}, "sites": [["Ag", "9b", 0.027, 0.2463, 0], ["Te", "3a", 0, 0, 0.2586], ["I", "3a", 0, 0, 0.6949]], "relaxed_in": "r²SCAN+rVV10", "starting_structure": "a calculated one, made by putting other elements into a structure from the Materials Project or the Crystallography Open Database and relaxing it with the learned potential PET-OMat"}, "ground_state": {"method": "r²SCAN+rVV10", "program": "our DFT code", "energy_above_hull_meV_per_atom": 24, "magnetic_order": "none"}, "notes_on_the_results": {"notes": ["The remaining notes are on the crystal's structure and ground state.", "Another structure of this formula, one from Alexandria in space group Pmmn, lies 20 meV per atom below the crystal."]}, "run_times": {"this_property": ["Our DFT code, r²SCAN+rVV10 single point with Bader charges (5 atoms, 320 k-points): 30 s on 4 vCPUs (Intel Xeon)."]}}